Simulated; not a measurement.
{"formula": "Sr2Cu2S3", "space_group": "C2/m", "property": "elastic stiffness", "method": {"name": "r²SCAN, from the stresses under strains of about 1% with the atoms relaxed, at 0 K", "program": "dft", "known_error": "In our tests of r²SCAN on semiconductors and insulators without moments, the bulk modulus was typically 6% from the measured one (167 crystals), and the shear modulus 4%, mostly too high (57)."}, "notes": ["The constants are the independent ones, in Voigt's notation, with x along a and y in the plane of a and b.", "The first three moduli are a polycrystal's, as Hill's means of Reuss's and Voigt's bounds, and they give the sound speeds and the Debye temperature. The hydrostatic bulk modulus is a single crystal's, in the limit of zero pressure. The minimum conductivity is Cahill's estimate of what vibrations alone would carry in the same solid fully disordered, at high temperature, and isn't the crystal's.", "An elastically stable crystal can still have unstable vibrations.", "The remaining notes are on the crystal's structure and ground state.", "r²SCAN puts Cu's and Ag's filled d levels too high, so such a compound's gap is typically 0.6 to 1.1 eV too narrow, and can close."], "caution": "Some of these results are doubtful; see the notes after them.", "values": {"bulk_modulus_GPa": 63.4, "shear_modulus_GPa": 16.5, "young_modulus_GPa": 45.5, "poisson_ratio": 0.38, "elastically_stable": true, "elastic_constants_GPa": {"C11": 98.2, "C12": 14.8, "C13": 47.6, "C22": 136, "C23": 60.0, "C33": 104, "C44": 48.1, "C55": 30.5, "C66": 0.8, "C15": -0.6, "C25": -2.5, "C35": -5.9, "C46": 2.8}, "density_g_per_cm3": 4.6, "hydrostatic_bulk_modulus_GPa": 62.0, "bulk_modulus_bounds_GPa": [62.0, 64.8], "shear_modulus_bounds_GPa": [2.7, 30.3], "universal_anisotropy_index": 51, "bulk_over_shear_modulus": 3.84, "young_moduli_along_x_y_z_GPa": [74.8, 99.1, 59.8], "linear_compressibilities_along_x_y_z_per_TPa": [7.93, 5.18, 3.05], "longitudinal_sound_speed_km_per_s": 4.31, "transverse_sound_speed_km_per_s": 1.89, "mean_sound_speed_km_per_s": 2.14, "debye_temperature_K": 232, "minimum_lattice_thermal_conductivity_W_per_m_K": 0.6}, "structure": {"cell": {"a": 11.849, "b": 3.948, "c": 7.168, "beta": 120.98}, "sites": [["Sr", "4i", 0.4339, 0, 0.6745], ["Cu", "4i", 0.2213, 0, 0.0891], ["S", "2a", 0, 0, 0], ["S", "4i", 0.1802, 0, 0.7075]], "relaxed_in": "r²SCAN", "starting_structure": "a calculated one from the Alexandria database"}, "ground_state": {"method": "r²SCAN", "program": "dft", "energy_above_hull_meV_per_atom": 101, "magnetic_order": "none"}, "notes_on_the_results": {"notes": ["The crystal is so anisotropic that its polycrystal's shear modulus, and what follows from that, is only a rough guide. The stiffness against a strain in the proportions ε₄ = −0.1, ε₆ = 1 is so near zero that a small error could make the crystal unstable.", "With so soft a strain, the shear modulus, and all that follows from that, is rough.", "The remaining notes are on the crystal's structure and ground state.", "Another structure of this formula, one from Alexandria in space group C2/m too but 10% larger in volume, lies 36 meV per atom below the crystal."]}, "run_times": {"this_property": ["r²SCAN relaxation in a fixed cell for the elastic constants, 5 runs (7 atoms, 135 k-points): from 16 s (2 steps) to 34 s (5 steps) on 4 vCPUs (Intel Xeon), summing to 1.9 min.", "r²SCAN relaxation in a fixed cell for the elastic constants, 4 runs (7 atoms, 135 k-points, 4 steps): 10 to 16 s each on 16 vCPUs (Intel Xeon), summing to 51 s.", "Together these used 21 vCPU-minutes."]}}